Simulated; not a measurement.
{"formula": "BiOBr", "space_group": "P4/nmm", "property": "relaxed structure and ground state", "method": {"name": "revPBE", "program": "dft", "in_general": "The crystal is relaxed with density functional theory in a plane-wave PAW code, using revPBE, a GGA functional, with spin. DFT starts from a learned potential's guess (PET-MAD or PET-OMat) where that lies near the starting structure, and from the starting structure too where the guess goes far. A few collinear magnetic orders are tried wherever a moment survives, and the relaxation keeps the starting symmetry unless such an order lowers it. All this is at 0 K, for perfectly ordered crystals, without zero-point energy, spin–orbit coupling, a Hubbard U or long-range dispersion forces.", "caveats": ["Spin–orbit coupling, which is left out, may narrow this gap. In our tests on 266 insulators with bismuth, pooled over methods from PBE and r²SCAN to hybrids and G₀W₀, it took 0.45 eV off the gap in the median, and up to 1.7."]}, "caution": "Some of these results are doubtful; see the notes after them.", "structure": {"origin_choice": 2, "cell": {"a": 3.975, "c": 11.181}, "sites": [["Bi", "2c", 0.25, 0.25, 0.1136], ["O", "2a", 0.75, 0.25, 0], ["Br", "2c", 0.25, 0.25, 0.7394]], "relaxed_in": "revPBE", "starting_structure": "a measured one from the Crystallography Open Database", "before_relaxation": {"space_group": "P4/nmm", "origin_choice": 2, "cell": {"a": 3.916, "c": 8.077}, "sites": [["Bi", "2c", 0.25, 0.25, 0.154], ["O", "2a", 0.75, 0.25, 0], ["Br", "2c", 0.25, 0.25, 0.653]]}}, "values": {"volume_Å3_per_atom": 29.44, "density_g_per_cm3": 5.73, "formation_energy_eV_per_atom": -1.031, "band_gap_eV": 2.42, "least_direct_gap_eV": 2.75, "magnetic_order": "none"}, "measured": ["Measured at an unlisted temperature: a = 3.916 Å and c = 8.077 Å (Wyckoff, Crystal Structures, volume 1, 1963; COD 9009161). The relaxed volume is 42.6% larger. In the measured cell, the relaxed fractional coordinates put every atom within 0.70 Å of its measured place."], "notes_on_the_results": {"notes": ["Relaxed BiOBr: space group P4/nmm, 6 atoms in the primitive cell, 29.44 Å³ per atom, 5.73 g/cm³", "Neighbours: Bi has 4 O at 2.36 Å and 4 Br at 3.26 Å. O has 4 Bi at 2.36 Å. Br has 4 Bi at 3.26 Å. The shortest Bi–Bi distance is 3.79 Å.", "The strongest bonds, judged by their lengths, form layers, and the shortest contact between those is Br–Br at 6.05 Å.", "DFT ends in this structure from a learned potential's guess, which lay near the starting structure.", "Formation energy: −1.031 eV per atom, from rhombohedral Bi (space group R-3m), O₂ molecules and solid Br₂ (space group Cmce).", "Magnetism: no moments survive from a start with parallel spins.", "Band gap (revPBE): 2.42 eV, indirect, from a point near k = (0.23, 0.16, 0.11) to Γ. The least direct gap is 2.75 eV, at Γ. Spin–orbit coupling, which is left out, may narrow this gap. In our tests on 266 insulators with bismuth, pooled over methods from PBE and r²SCAN to hybrids and G₀W₀, it took 0.45 eV off the gap in the median, and up to 1.7. Here k is in the reciprocal axes of the conventional cell."], "on_the_method": {"caveats": ["Its layers, chains or molecules are all but unbound in this functional, so its volume probably depends on where the relaxation stopped."]}}, "run_times": {"this_calculation": ["revPBE single point (6 atoms, 64 k-points, spin-polarised): 2 s on 4 vCPUs (AMD EPYC).", "revPBE relaxation, 3 runs (6 atoms): from 3 s (50 k-points, 2 steps) to 37 s (64 k-points, 25 steps) on 4 vCPUs (AMD EPYC), summing to 45 s.", "revPBE single point with band energies, 3 runs (6 atoms, 50 k-points): from 3 s (bands at 30 k-points) to 4 s (bands at 32 k-points) on 4 vCPUs (AMD EPYC), summing to 11 s.", "Together these used 3.9 vCPU-minutes."]}}